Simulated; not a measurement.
{"formula": "LaRh2Ge2", "space_group": "I4/mmm", "property": "dilute substitutional solute", "of": {"solute": "Fe"}, "method": {"name": "r²SCAN supercell, relaxed in a fixed cell and corrected for its strain", "program": "dft", "known_error": "In pure non-magnetic metals, plain r²SCAN missed 22 measured heats of solution by 0.13 eV on average and up to 0.5, 32 changes of volume by 0.6 Å³ and up to 3.8, with transition metals' the worst, and 18 bindings with a vacancy by 0.07 eV and up to 0.2, and all three heats at saturation were 0.3 to 0.7 eV too high; no compound was checked."}, "notes": ["One atom of Fe took the place of one of Rh or Ge or La in a supercell of 50 atoms that repeats every 9.4 Å, and the atoms were relaxed in the fixed cell. Each of three unlike sites was calculated."], "caution": "Some of these results are doubtful; see the notes after them.", "values": {"replaces": "Rh", "heat_of_solution_from_its_element_eV": 0.31, "chemical_potential_of_the_replaced_atom_for_that_heat_from_its_element_eV": -1.11, "heat_of_solution_at_saturation_eV": 0.32, "change_of_volume_Å3_per_solute_atom": -0.2, "solute_moment_μB": 2.4}, "structure": {"cell": {"a": 4.19, "c": 10.648}, "sites": [["La", "2a", 0, 0, 0], ["Rh", "4d", 0, 0.5, 0.25], ["Ge", "4e", 0, 0, 0.3714]], "relaxed_in": "r²SCAN", "starting_structure": "a calculated one from the Materials Project"}, "ground_state": {"method": "r²SCAN", "program": "dft", "energy_above_hull_meV_per_atom": 0, "magnetic_order": "none"}, "notes_on_the_results": {"notes": ["Its heat of solution on Rh is 0.31 eV, counted from ferromagnetic bcc Fe (space group Im-3m). That is for the growth of the host that favours the solute most, with a chemical potential, counted from the element at 0 K, of −1.11 eV for Rh, in equilibrium with solid LaRhGe₂ from the Materials Project. The heat would be 0.68 eV on Ge and 1.88 eV on La, in the growth that favours each. So those differences needn't be site preferences. The Fe prefers the site of Rh to that of Ge by 0.95 eV where the host is grown poorest in Rh, the site of Ge to that of Rh by 0.12 eV where it is poorest in Ge, and the site of Rh to that of Ge by 1.15 eV where it is poorest in La. None of the compounds of Fe that were calculated would form first in that growth, so the heat at saturation is the same. The higher the heat at saturation, the less dissolves. r²SCAN puts the magnetic metal Fe too low in energy beside many of its compounds, so a heat that is counted from it may be some tenths of an eV too high, above all where the solute loses its moment.", "With the Fe on Rh, relaxing moves the nearest atoms: 4 Ge by 0.06 Å inwards. The Fe stays on the site, and as nearest neighbours has 4 Ge at 2.40 Å. By the cell's stress and the host's bulk modulus, each atom of Fe would hardly change the crystal's volume, by −0.2 Å³. The Fe has a moment of 2.39 μB. A real solute's may fluctuate or be screened, which this calculation can't show, and its size and heat depend on it. The cell has a net moment of 1.96 μB, along the solute's.", "On Ge the Fe would change the volume by −0.6 Å³, has a moment of 3.15 μB, and has 4 Rh at 2.51 Å and 1 Ge at 2.53 Å. On La it would change the volume by −6.8 Å³, ends 0.96 Å off the site, has a moment of 3.13 μB, and has 4 Ge at 2.74 Å, 2 Rh at 2.84 Å and 1 La at 3.24 Å.", "No site between the atoms was calculated. Each cell was relaxed again after the Fe had been pushed 0.3 Å off its place, so that no symmetry could hold it. That lowered the cell's energy by 0.18 eV for the lone Fe on La, and the results above are for that form. A lower form may still have been missed. Zero-point motion and the entropy of vibrations are left out.", "The remaining notes are on the crystal's structure and ground state.", "Learned potentials relaxed some other structures of this formula and put them higher, and DFT didn't calculate them, so one may still be lower."]}, "run_times": {"this_property": ["Choice of a supercell: 3 s on 16 vCPUs (AMD EPYC).", "r²SCAN single point, 11 runs: from 23 s (5 atoms, 1,680 k-points) to 13 min (50 atoms, 168 k-points, spin-polarised) on 16 vCPUs (AMD EPYC), summing to 58 min.", "r²SCAN relaxation in a fixed cell, 13 runs (50 atoms, 18 k-points): from 29 s (4 steps) to 3.0 min (spin-polarised, 6 steps) on 16 vCPUs (AMD EPYC), summing to 21 min.", "Together these used 21 vCPU-hours.", "Its runs, timed or not, include those on the perfect crystal, but not any shared ones behind its elements' energies and its competing phases."]}}